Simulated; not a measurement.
{"formula": "Ca2Ga2SiO6(OH)2", "space_group": "I-42m", "property": "refractive index and optical absorption", "method": {"name": "r²SCAN by independent particles, moved to HSE06's gap, without excitons, local fields, phonons or spin–orbit coupling", "program": "dft", "known_error": "In our tests on 54 crystals with direct gaps over 1.2 eV, it missed the refractive index measured below the gap by 3% on average, while Abbe numbers were about a quarter too high, and absorption near the edge was often only half the measured."}, "notes": ["The remaining notes are on the crystal's structure and ground state.", "The gap in r²SCAN is typically 20 to 30% too narrow, by our tests."], "values": {"refractive_index_at_long_wavelengths": 1.66, "electronic_permittivity": 2.75, "refractive_index_at_589_nm": 1.67, "refractive_index_at_589_nm_by_polarisation": {"across c": 1.68, "along c": 1.67}, "birefringence_at_long_wavelengths": 0.001, "birefringence_at_589_nm": 0.001, "abbe_number": 57, "onset_of_direct_absorption_at_1_per_μm_eV": 5.84, "onset_above_band_gap_eV": 0.3, "onset_of_direct_absorption_at_10_per_μm_eV": 6.76, "direct_absorption_at_589_nm_per_μm": 0, "efficiency_of_an_ideal_solar_cell_0.5_μm_thick_by_direct_absorption_percent": 0.0}, "structure": {"cell": {"a": 8.935, "c": 8.91}, "sites": [["Ca", "8i", 0.1399, 0.1399, 0.3576], ["Ga", "8f", 0.2559, 0, 0], ["H", "8i", 0.1845, 0.1845, 0.6591], ["Si", "4d", 0, 0.5, 0.25], ["O", "8i", 0.1145, 0.1145, 0.6172], ["O", "8i", 0.1497, 0.1497, 0.0896], ["O", "16j", 0.0867, 0.3763, 0.8536]], "relaxed_in": "r²SCAN", "starting_structure": "a calculated one from the Materials Project"}, "ground_state": {"method": "r²SCAN", "program": "dft", "energy_above_hull_meV_per_atom": 0, "magnetic_order": "none"}, "notes_on_the_results": {"notes": ["Every transition is moved up by 1.18 eV, which makes the least direct gap 5.55 eV, as in HSE06. That is also its band gap.", "The transition across r²SCAN's least direct gap, at Γ, is weak: its Kane energy 2|p|²/m is 0.03 eV, as a mean over polarisations (0.04 across c and 0.00 along c). That is summed over the 2 transitions within about 0.03 eV of the lowest. The first transition at that point whose mean Kane energy is 1 eV or more lies 0.28 eV higher.", "The polarisations' onsets lie close together: their spread, from where one reaches 1 per μm to where all do, is 0.06 eV.", "Up to 13 eV, the mean ε₂, smoothed, has peaks of 1.2 at 7.7 eV, 2.4 at 9.2 eV, 2.9 at 10.7 eV and 3.2 at 12.2 eV.", "The onsets share the error of HSE06's gap. In our tests on crystals other than halides to which it gave 4 to 6 eV, HSE06 missed 14 measured band gaps by 0.4 eV on average, nearly always too narrow, and 28 edges of absorption by as much, either way.", "The remaining notes are on the crystal's structure and ground state.", "The crystal's relaxation began in space group I-4 with 30 atoms in the primitive cell, and ended within 0.03 Å of the higher symmetry of space group I-42m."]}, "run_times": {"this_property": ["HSE06 single point with band energies (30 atoms, 3×3×3 k-mesh, bands at 5 k-points): 65 s on 16 vCPUs (AMD EPYC).", "r²SCAN single point with independent-particle optics, 2 runs (30 atoms, 4×4×4 k-mesh): 42 s (1 k-point for the optics, 69 empty bands) and 9.7 min (101 empty bands) on 4 vCPUs (AMD EPYC).", "Together these used 59 vCPU-minutes."]}}